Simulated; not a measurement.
{"formula": "Ba2As2Se5", "space_group": "Cc", "property": "orbital make-up of the electronic states", "method": {"name": "r²SCAN+rVV10, with Löwdin's projections of the states", "program": "our DFT code", "known_error": "In our tests on 61 crystals, our DFT code and VASP agreed within 0.05 eV on a centre and 1 point on a share nine times in ten, but another choice of orbitals often changes a share by 10 to 60% of itself, and typically moves a centre by 0.1 eV, or by 0.3 for an early metal's d and 0.7 for a metal's p."}, "notes": ["Our DFT code projects the states on free atoms' orbitals, made orthogonal by Löwdin's method, and our own script averages over energy, so counts and shares are approximate.", "A shell's centre is the mean energy of the middle 80% of its filled states, over all its element's atoms, and its marks are the means around their 10% and 90% points. Its count includes its share of the bonds, so a formally empty shell has one too.", "Energies are from the Fermi level, and states are counted down to −17 eV. A shell may have gaps between its marks, so its centre is a mean and needn't be a level. Weight in a distant band can pull a mark far out, and the centre too.", "Densities of states are of both spins, and are converged to about 5%, except beside narrow peaks and in dips. Those at the Fermi level are averaged over about 0.1 eV, so beside a steep edge they take in its tail.", "The rest of the states lies in shells that aren't named, such as most elements' outer s, or in no orbital, as between the atoms. Most metals' empty p shells aren't projected on, so their neighbours' counts and shares take in part of that weight.", "The empty d shell of Ba is projected on for the shares, and not for the counts.", "The d shell of Ba is wide enough to take in part of the neighbours' states, so its weight at the Fermi level can be too high.", "These states are calculated without spin–orbit coupling, which would split Ba 5p and Se 4p."], "caution": "The crystal's structure or ground state is in some doubt; see the notes after the results.", "structure": {"cell": {"a": 23.194, "b": 7.164, "c": 7.18, "beta": 106.47}, "sites": [["Ba", "4a", 0, 0.2412, 0], ["Ba", "4a", 0.1993, 0.2565, 0.1728], ["As", "4a", 0.1189, 0.2484, 0.5737], ["As", "4a", 0.3616, 0.3326, 0.9321], ["Se", "4a", 0.0959, 0.5, 0.3389], ["Se", "4a", 0.0986, 0.0025, 0.8405], ["Se", "4a", 0.2269, 0.2492, 0.6844], ["Se", "4a", 0.3521, 0.3554, 0.2982], ["Se", "4a", 0.462, 0.2573, 0.9701]], "relaxed_in": "r²SCAN+rVV10", "starting_structure": "a calculated one from the Alexandria database"}, "values": {"filled_shells": {"Ba 5p": {"electrons_per_atom": 6.0, "centre_eV": -13.58, "lower_mark_eV": -14.1, "upper_mark_eV": -13.0}, "As 4s": {"electrons_per_atom": 1.8, "centre_eV": -11.32, "lower_mark_eV": -15.3, "upper_mark_eV": -3.8}, "As 4p": {"electrons_per_atom": 2.9, "centre_eV": null, "lower_mark_eV": null, "upper_mark_eV": -1.9}, "Se 4p": {"electrons_per_atom": 4.8, "centre_eV": -2.89, "lower_mark_eV": -6.0, "upper_mark_eV": -1.4}}, "states_at_the_fermi_level_per_eV_per_atom": null, "mean_states_per_eV_per_atom_in_ranges_from_the_fermi_level": {"−1.5 to 0 eV": 0.28, "−0.3 to 0 eV": 0.096, "0 to 0.3 eV": 0.33, "0 to 1.5 eV": 0.19}, "shares_at_the_fermi_level_percent": {"As 4p": 56, "Se 4p": 34, "Ba 5d": 3, "As 4s": 2, "the rest": 6}, "states_at_the_fermi_level_per_eV_per_atom_of_its_element": null}, "ground_state": {"method": "r²SCAN+rVV10", "program": "our DFT code", "energy_above_hull_meV_per_atom": 109, "magnetic_order": "none"}, "notes_on_the_results": {"notes": ["Part of As 4p lies far down, among the s bands, which pull its lower mark down to −12.3 eV, and can pull its centre too, which comes out at −5.09 eV, so neither is given as a value.", "No value is given for the states at the Fermi level, since the states vary too steeply with energy there for an average to describe them.", "Within 1.5 eV of the Fermi level the density of states, per eV and atom and averaged over about 0.1 eV, is highest (0.96) at −1.45 eV. Within 1.5 eV of the Fermi level it is lowest (0.061) at +1.10 eV.", "The remaining notes are on the crystal's structure and ground state.", "The crystal lies 109 meV per atom above another structure of this formula, a measured one (COD 1518077) in space group P2_1."]}, "run_times": {"this_property": ["Our DFT code, r²SCAN+rVV10 single point with density of states, 2 runs (18 atoms, 5×5×5 k-mesh, 10×10×10 k-mesh for the density of states): 7.3 to 9.5 min each on 16 vCPUs (Intel Xeon).", "Of these, the runs added for the analysis of the shells (methods run: r²SCAN+rVV10) used 2.5 vCPU-hours.", "Of these, the runs added for the analysis of the Fermi level (methods run: r²SCAN+rVV10) used 2.0 vCPU-hours.", "A calculation may also rest on runs that weren't added for it."]}}